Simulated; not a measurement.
{"series": "Ta adatoms on faces of Co", "what_changes": "the face", "about": "These values are gathered from the members' own records, and the series may have further members that aren't given here. A pair of members is compared in the methods that have both. The methods disagree on it if two put it in opposite orders, each by more than any stated margin, and it's otherwise too close to tell if one is within that margin. Signs are counted likewise. A percentage is null where the mean size is within the margin. Agreement between methods doesn't show that they're right.", "quantities": [{"quantity": "barrier for hopping, in the easiest direction, in eV", "methods_and_checks": ["Plane-wave PAW in the DFT code. Sites and paths were searched on a learned potential that was corrected to each member's first method, and were converged in every semilocal one, while any hybrid's values are single points. A barrier for hopping is the highest saddle on the lowest route that was found from the adatom's lowest site to a copy of it, less that site's energy. On flat faces, mostly of metals, r²SCAN+rVV10's barriers have a median error of 26% against 87 measurements, which misses our mark of 20%."], "members": [{"member": "Co(0001)", "RPBE": 0.279, "r²SCAN+rVV10": 0.237}, {"member": "Co(10-10)", "RPBE": 0.168, "r²SCAN+rVV10": 0.094}, {"member": "fcc Co(100)", "RPBE": 0.752, "r²SCAN+rVV10": 0.575}, {"member": "fcc Co(111)", "RPBE": 0.284, "r²SCAN+rVV10": 0.207}], "agreement": {"margin": 0.02, "r²SCAN+rVV10 against RPBE": {"on_each_member's_sign": {"agree": 4, "disagree": 0}, "on_each_pair's_order": {"agree": 5, "disagree": 0, "too_close_to_tell": 1}, "mean_difference": -0.0925, "mean_absolute_difference_as_percent_of_the_mean_size": 24.9, "mean_absolute_difference_in_changes_between_members_as_percent_of_their_mean_size": 23.2}}}, {"quantity": "adsorption energy, in eV", "methods_and_checks": ["Plane-wave PAW in the DFT code. Sites and paths were searched on a learned potential that was corrected to each member's first method, and were converged in every semilocal one, while any hybrid's values are single points. An adsorption energy is from the clean slab and the free atom, and is negative where the atom binds. Against 26 measured adsorption energies of metal atoms, nearly all on metals, r²SCAN+rVV10's median error is 26% (0.53 eV; always guessing the measured median gives 15%), and it binds too strongly in 21. That misses our mark of 10%."], "members": [{"member": "Co(0001)", "RPBE": -6.006, "r²SCAN+rVV10": -6.568}, {"member": "Co(10-10)", "RPBE": -6.46, "r²SCAN+rVV10": -6.906}, {"member": "fcc Co(100)", "RPBE": -6.225, "r²SCAN+rVV10": -6.082}, {"member": "fcc Co(111)", "RPBE": -6.119, "r²SCAN+rVV10": -6.797}], "agreement": {"margin": 0.02, "r²SCAN+rVV10 against RPBE": {"on_each_member's_sign": {"agree": 4, "disagree": 0}, "on_each_pair's_order": {"agree": 4, "disagree": 2}, "mean_difference": -0.386, "mean_absolute_difference_as_percent_of_the_mean_size": 7.4, "mean_absolute_difference_in_changes_between_members_as_percent_of_their_mean_size": 175.7}}}]}